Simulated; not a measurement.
{"formula": "ScMgPtGa", "space_group": "F-43m", "property": "relaxed structure and formation energy", "method": {"name": "r²SCAN", "program": "our DFT code", "known_error": "On alloys and other crystals with few anions or none in our tests, it missed measured formation enthalpies by 0.05 eV per atom and volumes by 1.5% on average. Its competing phases and elements may have used any of our builds. Put on one zero, their energies agreed within 0.13 meV per atom in nine of ten, but about one magnetic run in fifty ended in another state."}, "notes": ["A learned potential took the relaxation's first steps, and DFT finished it. No distortion of lower symmetry was looked for, except any that an order of spins or orbitals brings, so the crystal may be unstable against one.", "The values with spin–orbit coupling rest on a further run, with no atom moved. All the others leave it out. In our tests on six compounds, our DFT code and VASP differed by 0.01 eV per atom on average in the coupling's effect on the formation energy.", "The hull is built from a list of measured and predicted phases of these elements, in the same method. Most of those were relaxed by a learned potential and then loosely by DFT, which in a few left the potential's cell as it was.", "In our tests the cohesive energies of 22 transition metals missed by 0.4 eV per atom on average, and a compound carries its elements' errors in proportion.", "The states at the Fermi level are averaged over about 0.1 eV.", "The formation energy is relative to hcp Sc (ferromagnetic in r²SCAN, unlike the real metal; the moments lower that metal by about 40 meV per Sc atom), hcp Mg, fcc Pt and α-Ga.", "Our list of phases has no other structure of this formula, so none was compared."], "structure": {"cell": {"a": 6.505}, "sites": [["Sc", "4a", 0, 0, 0], ["Mg", "4b", 0.5, 0.5, 0.5], ["Pt", "4c", 0.25, 0.25, 0.25], ["Ga", "4d", 0.75, 0.75, 0.75]], "relaxed_in": "r²SCAN", "before_relaxation": {"source": "a calculated one from the Alexandria database", "space_group": "F-43m", "cell": {"a": 6.544}, "sites": [["Sc", "4a", 0, 0, 0], ["Mg", "4b", 0.5, 0.5, 0.5], ["Pt", "4c", 0.25, 0.25, 0.25], ["Ga", "4d", 0.75, 0.75, 0.75]]}}, "values": {"formation_energy_eV_per_atom": -0.818, "energy_above_hull_meV_per_atom": 84, "cohesive_energy_eV_per_atom": 4.38, "band_gap_eV": 0.0, "states_at_fermi_level_per_eV_per_atom": 0.45, "unenhanced_sommerfeld_coefficient_mJ_per_K2_per_mol_of_atoms": 1.06, "density_g_per_cm3": 8.06, "volume_Å3_per_atom": 17.21, "magnetic_order": "none", "formation_energy_with_spin_orbit_eV_per_atom": -0.803, "band_gap_with_spin_orbit_eV": 0.0, "states_at_fermi_level_with_spin_orbit_per_eV_per_atom": 0.45, "dimensions_of_bonding": 3, "is_polar": false, "nearest_neighbours_Å": {"Mg–Pt": 2.82, "Sc–Ga": 2.82, "Sc–Pt": 2.82}, "neighbours": {"Sc": "4 Pt at 2.82 Å, 4 Ga at 2.82 Å and 6 Mg at 3.25 Å", "Mg": "4 Pt at 2.82 Å, 4 Ga at 2.82 Å and 6 Sc at 3.25 Å", "Pt": "4 Mg at 2.82 Å, 4 Sc at 2.82 Å and 6 Ga at 3.25 Å", "Ga": "4 Sc at 2.82 Å, 4 Mg at 2.82 Å and 6 Pt at 3.25 Å"}, "lowest_mixture_of_other_formulas": [{"formula": "Mg3Pt", "space_group": "P6_3cm", "share_of_atoms": 0.333, "formation_energy_eV_per_atom": -0.62, "structure_is_from": "the Materials Project"}, {"formula": "ScPtGa", "space_group": "Pnma", "share_of_atoms": 0.312, "formation_energy_eV_per_atom": -1.152, "structure_is_from": "the Materials Project"}, {"formula": "Sc3PtGa5", "space_group": "P-62m", "share_of_atoms": 0.188, "formation_energy_eV_per_atom": -0.868, "structure_is_by_analogy": true}, {"formula": "Sc2PtGa", "space_group": "P2_1/m", "share_of_atoms": 0.167, "formation_energy_eV_per_atom": -1.037, "structure_is_by_analogy": true}], "energy_above_that_mixture_meV_per_atom": 84}, "notes_on_the_results": {"notes": ["No lower state came from starting with parallel or opposed spins."]}, "run_times": {"relaxation_and_ground_state": ["The learned potential PET-MAD, first guess at the structure, which DFT may not use (4 atoms): 11 s on 4 vCPUs (AMD EPYC).", "Our DFT code, r²SCAN single point, 7 runs: from 5 s (4 atoms, 8×8×8 k-mesh, light settings) to 16 s (8 atoms, 256 k-points, spin-polarised, light settings) on 4 vCPUs (AMD EPYC), summing to 64 s.", "Our DFT code, r²SCAN relaxation, 2 runs (4 atoms, 5 steps): 9 s (8×8×8 k-mesh) and 16 s (15×15×15 k-mesh) on 4 vCPUs (AMD EPYC).", "Our DFT code, r²SCAN single point with band energies (4 atoms, 9×9×9 k-mesh, bands at 108 k-points): 8 s on 4 vCPUs (AMD EPYC).", "Our DFT code, r²SCAN single point with density of states (4 atoms, 2,000 k-points): 13 s on 4 vCPUs (AMD EPYC).", "Our DFT code, r²SCAN+SOC single point with density of states (4 atoms, 2,000 k-points): 8 s on 16 vCPUs (AMD EPYC).", "Together these used 10 vCPU-minutes."]}}